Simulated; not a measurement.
{"formula": "RbNaZn2P2", "space_group": "P-3m1", "property": "point defect", "of": {"defect": "Li on Zn's site"}, "method": {"name": "HSE06 supercell at one k-point, with the atoms held where r²SCAN left them after a search in PBEsol, and corrected for its size", "program": "VASP 6.6.1, with our DFT code for the band gap and the permittivities, and pydefect 0.10.1 for the correction"}, "notes": ["Charges from +1 to −1 were calculated, in a supercell of 54 atoms whose images lie 11.9 Å apart. There, at one mean-value k-point, away from Γ, VASP relaxed eight defect structures with PBEsol, and then, with r²SCAN, the best at each charge that the defect held. A relaxation stops, often at its first step in the second functional, once it is predicted to gain under 4 meV more in the first or 8 meV in the second, and that gain is counted. One that runs out of steps may have up to 50 meV left. The size correction (after Kumagai and Oba) uses a static permittivity of 8.8 to 13.1 by axis.", "Only the nearest neighbours are listed, so longer bonds may be left out.", "The remaining notes are on the crystal's structure and ground state.", "The gap in r²SCAN is typically 20 to 30% too narrow, by our tests."], "caution": "Some of these results are doubtful; see the notes after them.", "values": {"host_band_gap_eV": 1.61, "stable_charges": [0, -1], "transition_levels": [{"charges": "0/-1", "above_valence_band_eV": null, "below_conduction_band_eV": null}]}, "structure": {"cell": {"a": 4.046, "c": 9.678}, "sites": [["Rb", "1a", 0, 0, 0], ["Na", "1b", 0, 0, 0.5], ["Zn", "2d", "1/3", "2/3", 0.2854], ["P", "2d", "1/3", "2/3", 0.7206]], "relaxed_in": "r²SCAN", "starting_structure": "a calculated one from the Open Quantum Materials Database"}, "ground_state": {"method": "r²SCAN", "program": "our DFT code", "energy_above_hull_meV_per_atom": 0, "magnetic_order": "none"}, "notes_on_the_results": {"notes": ["VASP then ran HSE06 on two of the defect's structures and on the perfect cell, with the atoms held. Those are the states that were stable in r²SCAN or might become so, and the hybrid hasn't tested any other charge. The valence-band top is the perfect cell's highest level, moved by r²SCAN's step from its k-point to the true top, and the gap of 1.6 eV is HSE06's by our DFT code.", "A carrier is widely spread in the hybrid. In so small a cell its exchange with itself and the size correction then make its level too deep, so that isn't settled. In our tests such acceptors came out 0.15 to 0.35 eV deeper than measured.", "As the Fermi level rises through the gap, the defect's charge goes from 0 to −1. (0/−1) isn't settled, and came out 0.08 eV above the valence-band top and 1.53 eV below the conduction-band bottom. No positive state was found to be stable in the gap.", "Counting from the valence-band top, the study from r²SCAN's energies, in the same gap, has (0/−1) not settled.", "At a charge of −1, it has 3 P at 2.37 Å, where Zn had 3 P at 2.34 Å. At a charge of 0, with one unpaired electron and 52% of the atoms' spin on four P, it has 3 P at 2.38 to 2.43 Å, where Zn had 3 P at 2.34 Å.", "At a charge of 0 a carrier has a wide orbital, which in so small a cell gains up to 0.11 eV too much by exchange with itself, so it may be bound that much less. At a charge of 0 the structure wasn't relaxed in the hybrid, and may spread the hole too far in so polar a crystal, so its level may be deeper."], "on_the_method": {"known_error": "Only two deep acceptors' levels were checked, which were 0.06 and 0.13 eV deeper than measured."}}, "run_times": {"this_property": ["Our DFT code, r²SCAN single point (6 atoms, 72 k-points): 6 s on 4 vCPUs (Intel Xeon).", "Our DFT code, HSE06 single point with band energies (6 atoms, 144 k-points, bands at 4 k-points): 75 s on 16 vCPUs (Intel Xeon).", "Our DFT code, r²SCAN single point with band energies (6 atoms, 144 k-points, bands at 4 k-points): 6 s on 4 vCPUs (Intel Xeon).", "Our DFT code, r²SCAN DFPT Γ-point phonons, permittivity and Born charges with their ground state (6 atoms, 243 k-points, 576-point k-mesh for the density and further k-points of its own for the field's response): 56 s on 16 vCPUs (Intel Xeon).", "pydefect, finite-size charge corrections, 12 runs: 1 to 4 s each on 4 vCPUs (AMD EPYC), summing to 25 s.", "Its runs, timed or not, include those on the perfect crystal, and the semilocal search for the defect's structures."]}}